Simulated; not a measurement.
{"material": "amorphous SrO on InAlAs₂", "family": "amorphous insulators on silicon, germanium and other cubic channels", "design": {"channel": "InAlAs2", "host": "Sr", "guest": null, "share": 0.4, "nitrogen": 0}, "what": "one periodic stack of amorphous SrO and InAlAs₂(001), with two interfaces", "formula": "Al24In24Sr69As40O81", "method": "A stack is periodic, with two abrupt interfaces on InAlAs₂(001), and has no native oxide, interlayer, hydrogen or fixed charge. Both of the channel's faces end in Al and In. The insulator has just enough extra anions to take the electrons of the faces' cut bonds. The channel is an unstrained, ordered cell of eight atoms, and not a random alloy. The insulator was melted and quenched between the faces by the learned potential PET-MAD, with every mass set to 25 u, under restraints that keep the channel whole, its back bonds free of anions, the anions apart and the film unpolarised. Then r²SCAN relaxed it for up to about eight steps at one k-point, with the channel's inner planes held, and lined up the two sides by the potentials at their atoms. The insulator's edges are medians over 6 cells of the glass alone, which PET-MAD quenched and r²SCAN relaxed. They are from PBE0 with 1/ε∞ of exact exchange, in one snapshot of PET-MAD's zero-point and 300 K vibrations. The channel's edges are HSE06's at r²SCAN's lattice, with the valence edge raised as spin–orbit coupling raises r²SCAN's. The code is our DFT code, but for the channel's lattice and spin–orbit shift and the glass's ε∞, which are VASP's.", "check_against_measurements": {"summary": "This method failed its check, against internal photoemission from one group on 12 channels and photoemission from seven groups on silicon. Between channels, a change in the insulator's conduction edge over the channel's valence edge was 0.68 eV off (root mean square), where 0.5 was allowed and predicting no change gives 0.70. A change of insulator was 0.69 eV off for electrons, against 0.64, and 0.87 for holes, against 0.92. Without silica, both were about twice as far off as predicting no change. Against internal photoemission, the conduction edges of insulators other than silica lay 0.5 eV too low on silicon, on average, and 0.5 eV too high on germanium. Barriers for holes were 0.7 eV too high on average, and Al₂O₃'s and HfO₂'s on silicon 0.9 to 2.3 eV too high. Nine of the alloy channels weren't compared, SiGe among them. The channel's gap, which the barrier for electrons subtracts, is unchecked, as are the density, the permittivity and the bonds.", "properties": {}}, "caveats": ["The potential feels no long-range field, and it sets where the ions near the interface end up, and so the interface's dipole. Melting eight pairs again in r²SCAN moved their mean barriers by up to 0.7 eV, and the standard errors leave that out.", "A stack has a gap if r²SCAN gives it over 0.3 eV at its one k-point. The others are averaged in, and the mean is unsound if they are the majority.", "By our own rule, a cell is partly crystallised if its cations' strongest Bragg peak is over half a perfect crystal's. Glassy ones have 0.15 to 0.4 of it, and some lie between.", "The hybrid's gaps of these glasses can miss those of real films by about 2 eV either way. Silica's is 9.9 eV against a measured 8.9 (Afanas'ev and Stesmans, 2000)."], "this_stack": {"electron_barrier_ev": 1.245, "hole_barrier_ev": 1.519, "r2scan_gap_at_one_k_point_ev": 1.834}, "mean_of_all_stacks": {"electron_barrier_ev": 1.174, "hole_barrier_ev": 1.589, "percent_with_a_gap": 100.0}, "partly_crystallised": false, "strongest_bragg_peak_of_the_cations": 0.203, "mean_atom_of_the_channel_faces": {"bonds_to_insulator_anions": 2.0, "bonds_to_insulator_cations": 0.0, "bonds_along_the_face": 0.0, "share_with_under_four_bonds": 0.0}, "largest_force_left_ev_angstrom": 0.155, "quench_ps": 13.8, "structure_from_learned_potential": {"lattice_angstrom": [[11.771, 0.0, 0.0], [0.0, 11.771, 0.0], [0.0, 0.0, 38.959]], "sites_fractional": [["Al", 0.0222, 0.0269, 0.382], ["In", 0.2314, 0.2277, 0.3746], ["Al", 0.9941, 0.4903, 0.379], ["In", 0.2743, 0.7861, 0.3847], ["Al", 0.49, 0.9774, 0.3808], ["In", 0.7807, 0.2745, 0.3807], ["Al", 0.5392, 0.5224, 0.3783], ["In", 0.7374, 0.7478, 0.3729], ["As", 0.1153, 0.3767, 0.3392], ["As", 0.3889, 0.1184, 0.3412], ["As", 0.1195, 0.8802, 0.3439], ["As", 0.3879, 0.6313, 0.3447], ["As", 0.6208, 0.3699, 0.3415], ["As", 0.8899, 0.1284, 0.3411], ["As", 0.6113, 0.8808, 0.3378], ["As", 0.8952, 0.6315, 0.3407], ["Al", 0.0006, 0.2513, 0.3019], ["In", 0.25, 0.9995, 0.3021], ["Al", 0.0065, 0.7547, 0.3028], ["In", 0.2544, 0.5058, 0.3034], ["Al", 0.5008, 0.2481, 0.3027], ["In", 0.754, 0.0065, 0.3023], ["Al", 0.4977, 0.7488, 0.3023], ["In", 0.7549, 0.5034, 0.3029], ["As", 0.1142, 0.125, 0.2644], ["As", 0.3858, 0.375, 0.2644], ["As", 0.1142, 0.625, 0.2644], ["As", 0.3858, 0.875, 0.2644], ["As", 0.6142, 0.125, 0.2644], ["As", 0.8858, 0.375, 0.2644], ["As", 0.6142, 0.625, 0.2644], ["As", 0.8858, 0.875, 0.2644], ["Al", 0.0, 0.0, 0.2266], ["In", 0.25, 0.25, 0.2266], ["Al", 0.0, 0.5, 0.2266], ["In", 0.25, 0.75, 0.2266], ["Al", 0.5, 0.0, 0.2266], ["In", 0.75, 0.25, 0.2266], ["Al", 0.5, 0.5, 0.2266], ["In", 0.75, 0.75, 0.2266], ["As", 0.1142, 0.375, 0.1888], ["As", 0.3858, 0.125, 0.1888], ["As", 0.1142, 0.875, 0.1888], ["As", 0.3858, 0.625, 0.1888], ["As", 0.6142, 0.375, 0.1888], ["As", 0.8858, 0.125, 0.1888], ["As", 0.6142, 0.875, 0.1888], ["As", 0.8858, 0.625, 0.1888], ["Al", 0.0, 0.25, 0.1511], ["In", 0.25, 0.0, 0.1511], ["Al", 0.0, 0.75, 0.1511], ["In", 0.25, 0.5, 0.1511], ["Al", 0.5, 0.25, 0.1511], ["In", 0.75, 0.0, 0.1511], ["Al", 0.5, 0.75, 0.1511], ["In", 0.75, 0.5, 0.1511], ["As", 0.1142, 0.125, 0.1133], ["As", 0.3858, 0.375, 0.1133], ["As", 0.1142, 0.625, 0.1133], ["As", 0.3858, 0.875, 0.1133], ["As", 0.6142, 0.125, 0.1133], ["As", 0.8858, 0.375, 0.1133], ["As", 0.6142, 0.625, 0.1133], ["As", 0.8858, 0.875, 0.1133], ["Al", 0.0007, 0.9973, 0.0763], ["In", 0.2522, 0.2508, 0.0753], ["Al", 0.0092, 0.4946, 0.0747], ["In", 0.2529, 0.7452, 0.0746], ["Al", 0.4992, 0.0021, 0.0755], ["In", 0.7496, 0.2496, 0.0749], ["Al", 0.5047, 0.5013, 0.0731], ["In", 0.7535, 0.7418, 0.0734], ["As", 0.1228, 0.3692, 0.0335], ["As", 0.3926, 0.1325, 0.0365], ["As", 0.112, 0.873, 0.0386], ["As", 0.3835, 0.6231, 0.0328], ["As", 0.6263, 0.3771, 0.0343], ["As", 0.8927, 0.1242, 0.0382], ["As", 0.6055, 0.8759, 0.036], ["As", 0.8992, 0.6129, 0.0356], ["Al", 0.0171, 0.2301, 0.9963], ["In", 0.2337, 0.0196, 0.0054], ["Al", 0.9899, 0.7606, 0.9984], ["In", 0.273, 0.465, 0.9928], ["Al", 0.5001, 0.2612, 0.9961], ["In", 0.7682, 0.9837, 0.0039], ["Al", 0.4509, 0.7942, 0.9979], ["In", 0.8087, 0.4521, 0.9969], ["Sr", 0.6798, 0.1812, 0.4962], ["O", 0.5695, 0.1894, 0.9636], ["O", 0.5893, 0.3472, 0.7172], ["Sr", 0.151, 0.2076, 0.6588], ["Sr", 0.469, 0.3038, 0.5781], ["Sr", 0.7771, 0.2004, 0.9415], ["Sr", 0.7232, 0.741, 0.9612], ["O", 0.1999, 0.0292, 0.6828], ["O", 0.071, 0.549, 0.4117], ["O", 0.5594, 0.1399, 0.5537], ["Sr", 0.4816, 0.4271, 0.7775], ["Sr", 0.256, 0.0865, 0.7421], ["Sr", 0.1132, 0.4223, 0.7243], ["O", 0.9207, 0.9124, 0.6831], ["O", 0.6358, 0.6211, 0.477], ["O", 0.0619, 0.0211, 0.7654], ["Sr", 0.8058, 0.3147, 0.7721], ["O", 0.3127, 0.782, 0.6551], ["Sr", 0.5153, 0.7479, 0.8883], ["O", 0.8753, 0.849, 0.9904], ["Sr", 0.4021, 0.3294, 0.6833], ["O", 0.9624, 0.8578, 0.8886], ["O", 0.8427, 0.1748, 0.8177], ["Sr", 0.1035, 0.5634, 0.478], ["O", 0.2814, 0.543, 0.9462], ["O", 0.7706, 0.7025, 0.5536], ["O", 0.6032, 0.0129, 0.8009], ["O", 0.4123, 0.3613, 0.9768], ["O", 0.0527, 0.2074, 0.5931], ["O", 0.0859, 0.4191, 0.6593], ["O", 0.1284, 0.7023, 0.8131], ["O", 0.2939, 0.7368, 0.8843], ["O", 0.4451, 0.8185, 0.4968], ["Sr", 0.002, 0.7613, 0.421], ["O", 0.0072, 0.3624, 0.7732], ["O", 0.9138, 0.182, 0.6634], ["Sr", 0.994, 0.3143, 0.5385], ["O", 0.7693, 0.1354, 0.7356], ["Sr", 0.7405, 0.4577, 0.5647], ["O", 0.7433, 0.9878, 0.9495], ["O", 0.3101, 0.9789, 0.592], ["O", 0.7054, 0.3272, 0.6163], ["Sr", 0.1372, 0.8501, 0.8569], ["Sr", 0.6694, 0.531, 0.8543], ["O", 0.057, 0.7699, 0.6151], ["Sr", 0.5556, 0.1361, 0.748], ["Sr", 0.6946, 0.9317, 0.6862], ["Sr", 0.5941, 0.5541, 0.704], ["O", 0.9108, 0.315, 0.9774], ["Sr", 0.9808, 0.6689, 0.5622], ["O", 0.5274, 0.4854, 0.5469], ["O", 0.5163, 0.7852, 0.5862], ["O", 0.2937, 0.0467, 0.5062], ["Sr", 0.784, 0.5701, 0.4381], ["Sr", 0.4652, 0.96, 0.553], ["Sr", 0.9707, 0.9609, 0.9409], ["Sr", 0.0451, 0.1607, 0.8107], ["O", 0.9594, 0.9601, 0.4154], ["Sr", 0.4785, 0.0093, 0.468], ["O", 0.2922, 0.2902, 0.4201], ["Sr", 0.7749, 0.7878, 0.4905], ["Sr", 0.3782, 0.993, 0.6504], ["O", 0.3319, 0.5212, 0.4762], ["Sr", 0.862, 0.7364, 0.7054], ["O", 0.0479, 0.7372, 0.9586], ["Sr", 0.5718, 0.797, 0.7782], ["Sr", 0.7563, 0.929, 0.8845], ["O", 0.4831, 0.4684, 0.4156], ["O", 0.6898, 0.7173, 0.6682], ["O", 0.1005, 0.14, 0.3965], ["Sr", 0.2237, 0.1267, 0.5637], ["Sr", 0.9913, 0.2659, 0.4359], ["Sr", 0.5215, 0.5375, 0.9581], ["Sr", 0.9572, 0.0836, 0.7154], ["Sr", 0.2768, 0.4932, 0.4172], ["Sr", 0.1526, 0.6064, 0.6503], ["O", 0.3202, 0.8367, 0.7624], ["Sr", 0.5283, 0.9944, 0.9471], ["O", 0.2305, 0.2703, 0.7125], ["Sr", 0.1189, 0.8167, 0.7642], ["O", 0.6499, 0.383, 0.8079], ["O", 0.4978, 0.2403, 0.4722], ["Sr", 0.709, 0.7923, 0.6079], ["Sr", 0.1397, 0.1708, 0.8983], ["Sr", 0.9207, 0.3487, 0.6278], ["O", 0.3496, 0.8928, 0.9817], ["O", 0.5611, 0.0594, 0.4097], ["Sr", 0.7278, 0.1547, 0.5834], ["Sr", 0.2447, 0.7391, 0.9448], ["O", 0.5456, 0.9539, 0.8893], ["Sr", 0.5194, 0.4442, 0.4827], ["Sr", 0.7584, 0.0003, 0.4241], ["O", 0.1093, 0.1275, 0.9767], ["O", 0.7322, 0.5386, 0.9582], ["Sr", 0.4438, 0.6467, 0.6288], ["O", 0.3298, 0.2597, 0.6269], ["Sr", 0.9389, 0.0147, 0.6286], ["O", 0.5152, 0.7489, 0.96], ["Sr", 0.1916, 0.3886, 0.6008], ["Sr", 0.2415, 0.7869, 0.5884], ["Sr", 0.1197, 0.853, 0.6716], ["Sr", 0.2434, 0.8432, 0.4911], ["O", 0.4891, 0.6204, 0.7518], ["O", 0.4123, 0.8788, 0.4044], ["O", 0.3125, 0.4768, 0.8189], ["O", 0.781, 0.2138, 0.4309], ["Sr", 0.312, 0.5294, 0.8832], ["O", 0.0787, 0.3515, 0.4828], ["Sr", 0.3406, 0.7007, 0.7148], ["Sr", 0.2825, 0.2579, 0.4849], ["O", 0.5404, 0.0726, 0.6873], ["Sr", 0.0633, 0.4975, 0.821], ["O", 0.3914, 0.2001, 0.7778], ["O", 0.7007, 0.2824, 0.8909], ["O", 0.7964, 0.283, 0.5362], ["O", 0.7876, 0.7798, 0.4225], ["Sr", 0.8917, 0.3093, 0.8692], ["O", 0.1058, 0.3101, 0.8556], ["O", 0.5057, 0.5143, 0.8981], ["O", 0.6425, 0.6141, 0.3914], ["O", 0.9593, 0.4723, 0.5758], ["O", 0.6853, 0.9807, 0.481], ["O", 0.4371, 0.2108, 0.8649], ["O", 0.9347, 0.6721, 0.4734], ["O", 0.8933, 0.5157, 0.8582], ["O", 0.7267, 0.7391, 0.9006], ["Sr", 0.9142, 0.6612, 0.9007], ["O", 0.7465, 0.8371, 0.7441], ["O", 0.8869, 0.4085, 0.3975], ["O", 0.2772, 0.5766, 0.5998], ["O", 0.9445, 0.1382, 0.9088], ["Sr", 0.3124, 0.5366, 0.5385], ["O", 0.5405, 0.6953, 0.8302], ["O", 0.1117, 0.6837, 0.7106], ["Sr", 0.4958, 0.2563, 0.4125], ["Sr", 0.5134, 0.3075, 0.911], ["O", 0.2014, 0.0527, 0.8503], ["O", 0.1691, 0.6992, 0.5302], ["Sr", 0.5679, 0.685, 0.5347], ["Sr", 0.6978, 0.2217, 0.6773], ["O", 0.2805, 0.328, 0.547], ["Sr", 0.7945, 0.0007, 0.7821], ["Sr", 0.4203, 0.0209, 0.8436], ["Sr", 0.3422, 0.6758, 0.8081], ["O", 0.4114, 0.534, 0.6791], ["Sr", 0.6342, 0.2031, 0.8372], ["Sr", 0.2957, 0.2754, 0.827], ["O", 0.2256, 0.7382, 0.4338], ["Sr", 0.475, 0.7015, 0.4461], ["O", 0.7474, 0.9866, 0.6209]]}, "structure_after_r2scan": {"lattice_angstrom": [[11.771, 0.0, 0.0], [0.0, 11.771, 0.0], [0.0, 0.0, 38.959]], "sites_fractional": [["Al", 0.0129, 0.0195, 0.3806], ["In", 0.22, 0.2248, 0.3756], ["Al", 0.9865, 0.4851, 0.3788], ["In", 0.2717, 0.7842, 0.3838], ["Al", 0.4824, 0.9825, 0.3799], ["In", 0.7696, 0.2713, 0.38], ["Al", 0.5314, 0.5216, 0.3781], ["In", 0.7333, 0.748, 0.3737], ["As", 0.1101, 0.3751, 0.339], ["As", 0.3819, 0.1223, 0.341], ["As", 0.1172, 0.8774, 0.3429], ["As", 0.3851, 0.6318, 0.3437], ["As", 0.6136, 0.3693, 0.3411], ["As", 0.8857, 0.1297, 0.3406], ["As", 0.6081, 0.8817, 0.3381], ["As", 0.8921, 0.633, 0.3414], ["Al", 0.9983, 0.2497, 0.3017], ["In", 0.2485, 0.9981, 0.3022], ["Al", 0.0052, 0.7538, 0.3029], ["In", 0.2525, 0.5033, 0.3037], ["Al", 0.4978, 0.2468, 0.3026], ["In", 0.7526, 0.0045, 0.3024], ["Al", 0.4974, 0.7488, 0.3024], ["In", 0.7526, 0.5019, 0.3038], ["As", 0.1142, 0.125, 0.2644], ["As", 0.3858, 0.375, 0.2644], ["As", 0.1142, 0.625, 0.2644], ["As", 0.3858, 0.875, 0.2644], ["As", 0.6142, 0.125, 0.2644], ["As", 0.8858, 0.375, 0.2644], ["As", 0.6142, 0.625, 0.2644], ["As", 0.8858, 0.875, 0.2644], ["Al", 0.0, 0.0, 0.2266], ["In", 0.25, 0.25, 0.2266], ["Al", 0.0, 0.5, 0.2266], ["In", 0.25, 0.75, 0.2266], ["Al", 0.5, 0.0, 0.2266], ["In", 0.75, 0.25, 0.2266], ["Al", 0.5, 0.5, 0.2266], ["In", 0.75, 0.75, 0.2266], ["As", 0.1142, 0.375, 0.1888], ["As", 0.3858, 0.125, 0.1888], ["As", 0.1142, 0.875, 0.1888], ["As", 0.3858, 0.625, 0.1888], ["As", 0.6142, 0.375, 0.1888], ["As", 0.8858, 0.125, 0.1888], ["As", 0.6142, 0.875, 0.1888], ["As", 0.8858, 0.625, 0.1888], ["Al", 0.0, 0.25, 0.1511], ["In", 0.25, 0.0, 0.1511], ["Al", 0.0, 0.75, 0.1511], ["In", 0.25, 0.5, 0.1511], ["Al", 0.5, 0.25, 0.1511], ["In", 0.75, 0.0, 0.1511], ["Al", 0.5, 0.75, 0.1511], ["In", 0.75, 0.5, 0.1511], ["As", 0.1142, 0.125, 0.1133], ["As", 0.3858, 0.375, 0.1133], ["As", 0.1142, 0.625, 0.1133], ["As", 0.3858, 0.875, 0.1133], ["As", 0.6142, 0.125, 0.1133], ["As", 0.8858, 0.375, 0.1133], ["As", 0.6142, 0.625, 0.1133], ["As", 0.8858, 0.875, 0.1133], ["Al", 0.9992, 0.9989, 0.0766], ["In", 0.2513, 0.251, 0.0755], ["Al", 0.0084, 0.4945, 0.0746], ["In", 0.2519, 0.7458, 0.0754], ["Al", 0.4984, 0.0021, 0.0755], ["In", 0.7493, 0.2507, 0.0749], ["Al", 0.5047, 0.5013, 0.0731], ["In", 0.7541, 0.7412, 0.0734], ["As", 0.1199, 0.3678, 0.0341], ["As", 0.3909, 0.1319, 0.0373], ["As", 0.1117, 0.8749, 0.0402], ["As", 0.3806, 0.6218, 0.0343], ["As", 0.6276, 0.3796, 0.0343], ["As", 0.8904, 0.1242, 0.0382], ["As", 0.603, 0.8726, 0.0369], ["As", 0.9001, 0.6148, 0.0357], ["Al", 0.0149, 0.2294, 0.9962], ["In", 0.2302, 0.0206, 0.0059], ["Al", 0.9908, 0.767, 0.9995], ["In", 0.2743, 0.4617, 0.9943], ["Al", 0.4996, 0.2597, 0.9977], ["In", 0.764, 0.9829, 0.0046], ["Al", 0.4458, 0.7915, 0.9997], ["In", 0.8108, 0.4543, 0.9961], ["Sr", 0.6565, 0.1771, 0.4999], ["O", 0.5659, 0.1851, 0.9653], ["O", 0.5644, 0.3474, 0.7174], ["Sr", 0.124, 0.2146, 0.6584], ["Sr", 0.4471, 0.3045, 0.5781], ["Sr", 0.771, 0.1926, 0.9421], ["Sr", 0.7134, 0.746, 0.9631], ["O", 0.1701, 0.0354, 0.6833], ["O", 0.0586, 0.5402, 0.4131], ["O", 0.5381, 0.1382, 0.5544], ["Sr", 0.4575, 0.4134, 0.7747], ["Sr", 0.2266, 0.1078, 0.7411], ["Sr", 0.0833, 0.4444, 0.7207], ["O", 0.9006, 0.9119, 0.6851], ["O", 0.6363, 0.6119, 0.4777], ["O", 0.0477, 0.0214, 0.7674], ["Sr", 0.7849, 0.3098, 0.7725], ["O", 0.2942, 0.7858, 0.655], ["Sr", 0.4991, 0.7412, 0.8885], ["O", 0.8716, 0.849, 0.9918], ["Sr", 0.3778, 0.3338, 0.6819], ["O", 0.9328, 0.8392, 0.8884], ["O", 0.8195, 0.1623, 0.8182], ["Sr", 0.083, 0.5446, 0.4808], ["O", 0.2753, 0.5334, 0.9471], ["O", 0.7618, 0.6969, 0.5536], ["O", 0.5746, 0.0118, 0.8009], ["O", 0.4134, 0.3607, 0.9782], ["O", 0.0331, 0.1995, 0.5937], ["O", 0.0614, 0.4256, 0.6564], ["O", 0.1113, 0.6953, 0.8134], ["O", 0.2817, 0.7188, 0.886], ["O", 0.4453, 0.81, 0.4933], ["Sr", 0.001, 0.752, 0.4206], ["O", 0.9602, 0.41, 0.7667], ["O", 0.8939, 0.1844, 0.6643], ["Sr", 0.9705, 0.2977, 0.5391], ["O", 0.7453, 0.132, 0.7352], ["Sr", 0.7209, 0.4553, 0.5642], ["O", 0.7335, 0.9805, 0.9504], ["O", 0.2963, 0.9761, 0.5924], ["O", 0.6846, 0.3303, 0.6175], ["Sr", 0.1179, 0.8212, 0.8617], ["Sr", 0.6426, 0.5237, 0.8492], ["O", 0.0418, 0.767, 0.6162], ["Sr", 0.5313, 0.1336, 0.7473], ["Sr", 0.674, 0.9344, 0.685], ["Sr", 0.5732, 0.5532, 0.7039], ["O", 0.9088, 0.3144, 0.9772], ["Sr", 0.9694, 0.6626, 0.5641], ["O", 0.5107, 0.4841, 0.5456], ["O", 0.5054, 0.7809, 0.5847], ["O", 0.2883, 0.0293, 0.5079], ["Sr", 0.7799, 0.5593, 0.438], ["Sr", 0.4484, 0.9559, 0.5525], ["Sr", 0.9601, 0.9473, 0.9385], ["Sr", 0.0202, 0.1063, 0.8226], ["O", 0.9411, 0.9466, 0.4113], ["Sr", 0.4601, 0.0115, 0.4688], ["O", 0.28, 0.2936, 0.4199], ["Sr", 0.7723, 0.7831, 0.4921], ["Sr", 0.3529, 0.0018, 0.6508], ["O", 0.2957, 0.487, 0.4785], ["Sr", 0.8366, 0.7359, 0.7066], ["O", 0.0536, 0.7532, 0.9601], ["Sr", 0.539, 0.7971, 0.7775], ["Sr", 0.7366, 0.9216, 0.8845], ["O", 0.4743, 0.4714, 0.4158], ["O", 0.6719, 0.7157, 0.6681], ["O", 0.0952, 0.1269, 0.3975], ["Sr", 0.2113, 0.1241, 0.564], ["Sr", 0.9796, 0.258, 0.4344], ["Sr", 0.5253, 0.5317, 0.9561], ["Sr", 0.9375, 0.0836, 0.7165], ["Sr", 0.2677, 0.502, 0.4183], ["Sr", 0.1454, 0.6084, 0.6503], ["O", 0.3133, 0.8259, 0.7655], ["Sr", 0.5191, 0.9913, 0.9485], ["O", 0.2029, 0.285, 0.7115], ["Sr", 0.1113, 0.8167, 0.7655], ["O", 0.6237, 0.3693, 0.8073], ["O", 0.4828, 0.2428, 0.4729], ["Sr", 0.6965, 0.7887, 0.6078], ["Sr", 0.1292, 0.1667, 0.9004], ["Sr", 0.8982, 0.3482, 0.6268], ["O", 0.3467, 0.8927, 0.9839], ["O", 0.5501, 0.0609, 0.4104], ["Sr", 0.702, 0.1532, 0.5868], ["Sr", 0.2475, 0.7313, 0.9468], ["O", 0.5258, 0.9479, 0.8906], ["Sr", 0.4997, 0.449, 0.4813], ["Sr", 0.745, 0.0014, 0.426], ["O", 0.1092, 0.1289, 0.9768], ["O", 0.7413, 0.543, 0.9565], ["Sr", 0.4289, 0.6528, 0.6285], ["O", 0.3051, 0.2582, 0.6262], ["Sr", 0.9237, 0.0173, 0.6298], ["O", 0.5044, 0.7412, 0.9617], ["Sr", 0.1657, 0.3896, 0.5989], ["Sr", 0.2235, 0.7881, 0.5884], ["Sr", 0.0995, 0.8523, 0.6727], ["Sr", 0.2433, 0.826, 0.489], ["O", 0.466, 0.6122, 0.7523], ["O", 0.4058, 0.8808, 0.4025], ["O", 0.2956, 0.4679, 0.8213], ["O", 0.7701, 0.2135, 0.4301], ["Sr", 0.3017, 0.5155, 0.8842], ["O", 0.0536, 0.3368, 0.4839], ["Sr", 0.3237, 0.7009, 0.7147], ["Sr", 0.2642, 0.27, 0.485], ["O", 0.5185, 0.0761, 0.6865], ["Sr", 0.0325, 0.4966, 0.8184], ["O", 0.3686, 0.2088, 0.7757], ["O", 0.6826, 0.2568, 0.8915], ["O", 0.7731, 0.2763, 0.5397], ["O", 0.7445, 0.7828, 0.4256], ["Sr", 0.8695, 0.2965, 0.8671], ["O", 0.0799, 0.2857, 0.8521], ["O", 0.4977, 0.501, 0.8975], ["O", 0.639, 0.6099, 0.3904], ["O", 0.947, 0.4634, 0.5739], ["O", 0.6694, 0.9774, 0.4827], ["O", 0.4049, 0.2006, 0.8671], ["O", 0.9225, 0.6665, 0.4709], ["O", 0.8629, 0.5038, 0.8571], ["O", 0.7005, 0.7354, 0.9032], ["Sr", 0.8758, 0.64, 0.9014], ["O", 0.7141, 0.8369, 0.743], ["O", 0.8775, 0.4036, 0.396], ["O", 0.2617, 0.5766, 0.5997], ["O", 0.9346, 0.1294, 0.908], ["Sr", 0.3001, 0.535, 0.5393], ["O", 0.5226, 0.6921, 0.8304], ["O", 0.1046, 0.6825, 0.7117], ["Sr", 0.484, 0.258, 0.4134], ["Sr", 0.4989, 0.2942, 0.9115], ["O", 0.1784, 0.0225, 0.8581], ["O", 0.1565, 0.6921, 0.5299], ["Sr", 0.5581, 0.6826, 0.5334], ["Sr", 0.6763, 0.2256, 0.6784], ["O", 0.2622, 0.3261, 0.5475], ["Sr", 0.7641, 0.9952, 0.7807], ["Sr", 0.3945, 0.0077, 0.8466], ["Sr", 0.3257, 0.6631, 0.8085], ["O", 0.3905, 0.5381, 0.6782], ["Sr", 0.6086, 0.1911, 0.8368], ["Sr", 0.2723, 0.2717, 0.8261], ["O", 0.2106, 0.735, 0.431], ["Sr", 0.53, 0.7317, 0.4397], ["O", 0.7326, 0.9834, 0.6218]]}, "definitions": "The barrier for holes is the channel's valence edge less the insulator's, and that for electrons is the insulator's conduction edge less the channel's. By our own rule, the glass's valence edge passes over one filled level for every 20 anions, which in oxides usually puts it 0.2 to 0.7 eV under the highest, and with nitrogen can put it further. Its conduction edge passes over up to as many empty levels that are spread over fewer than ten atoms.", "run_times": ["r²SCAN and HSE06 on the channel's crystal in our DFT code (8 atoms): 322 s on 16 vCPUs (Intel Xeon).", "melt, quench and vibrations of the glass with PET-MAD, 6 runs (100 atoms): 852 to 1,405 s each on 4 vCPUs (AMD EPYC, Intel Xeon).", "r²SCAN relaxation of the glass in our DFT code, 6 runs (100 atoms): 129 to 1,080 s each on 16 vCPUs (AMD EPYC, Intel Xeon).", "levels of the glass in our DFT code, once with HSE06 and twice with dielectric-dependent PBE0, 6 runs (100 atoms): 289 to 394 s each on 16 vCPUs (AMD EPYC, Intel Xeon).", "melt and quench of the insulator on the channel with PET-MAD, 10 runs (238 atoms): 658 to 1,352 s each on 16 vCPUs (AMD EPYC, Intel Xeon).", "r²SCAN relaxation of the stack in our DFT code, 10 runs (238 atoms): 354 to 1,083 s each on 16 vCPUs (AMD EPYC, Intel Xeon)."]}